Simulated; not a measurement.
{"formula": "CsVO(SO4)2", "space_group": "P2_1/c", "property": "electric field gradients and quadrupole couplings", "method": {"name": "r²SCAN", "program": "dft", "known_error": "In our tests on 74 crystals, 83 quadrupole couplings of various elements lay typically 10% from the measured ones, and within 25% four times in five, though small ones can be far off."}, "notes": ["The gradients are for atoms at rest. Vzz is the tensor's principal value of largest size. A coupling is the size of eQVzz/h, for the isotope's tabulated quadrupole moment Q (Stone, IAEA, INDC(NDS)-0833, 2021). A site's number counts its element's sites in the structure's order.", "The remaining notes are on the crystal's structure and ground state.", "In our tests on thirteen oxides of pentavalent V, the gap in r²SCAN was from 13% narrower than the measured one to 30% wider, and more often wider."], "caution": "Some of these results are doubtful; see the notes after them.", "structure": {"cell": {"a": 9.919, "b": 8.922, "c": 10.234, "beta": 115.14}, "sites": [["Cs", "4e", 0.0364, 0.1809, 0.1909], ["V", "4e", 0.491, 0.1576, 0.7903], ["S", "4e", 0.2568, 0.5949, 0.1049], ["S", "4e", 0.3169, 0.1219, 0.0223], ["O", "4e", 0.1578, 0.0978, 0.9517], ["O", "4e", 0.1636, 0.6937, 0.1423], ["O", "4e", 0.1844, 0.5184, 0.9688], ["O", "4e", 0.3271, 0.0185, 0.727], ["O", "4e", 0.3521, 0.1933, 0.1675], ["O", "4e", 0.3754, 0.2132, 0.9406], ["O", "4e", 0.3889, 0.6821, 0.1029], ["O", "4e", 0.3948, 0.5278, 0.5524], ["O", "4e", 0.437, 0.6139, 0.8122]], "relaxed_in": "r²SCAN", "starting_structure": "a calculated one from the Materials Cloud three-dimensional crystals database, as copied in the data set Massive Atomic Diversity"}, "values": {"sites": {"Cs": {"Vzz_1e21_V_per_m2": -4.92, "asymmetry": 0.9, "isotope": "133Cs", "quadrupole_coupling_size_MHz": 0.408, "highest_NQR_line_MHz": 0.08}, "V": {"Vzz_1e21_V_per_m2": -3.48, "asymmetry": 0.77, "Vzz_axis": "towards a neighbouring O", "isotope": "51V", "quadrupole_coupling_size_MHz": 4.37, "highest_NQR_line_MHz": 0.877}, "S1": {"Vzz_1e21_V_per_m2": -5.3, "asymmetry": 0.82, "isotope": "33S", "quadrupole_coupling_size_MHz": 8.9, "highest_NQR_line_MHz": 4.93}, "S2": {"Vzz_1e21_V_per_m2": -4.15, "asymmetry": 0.87, "isotope": "33S", "quadrupole_coupling_size_MHz": 6.96, "highest_NQR_line_MHz": 3.89}, "O1": {"Vzz_1e21_V_per_m2": 12.6, "asymmetry": 0.06, "isotope": "17O", "quadrupole_coupling_size_MHz": 7.78, "highest_NQR_line_MHz": 2.33}, "O2": {"Vzz_1e21_V_per_m2": 12.4, "asymmetry": 0.13, "isotope": "17O", "quadrupole_coupling_size_MHz": 7.65, "highest_NQR_line_MHz": 2.29}, "O3": {"Vzz_1e21_V_per_m2": 12.4, "asymmetry": 0.16, "isotope": "17O", "quadrupole_coupling_size_MHz": 7.68, "highest_NQR_line_MHz": 2.29}, "O4": {"Vzz_1e21_V_per_m2": 13.9, "asymmetry": 0.07, "isotope": "17O", "quadrupole_coupling_size_MHz": 8.61, "highest_NQR_line_MHz": 2.58}, "O5": {"Vzz_1e21_V_per_m2": 14.3, "asymmetry": 0.12, "isotope": "17O", "quadrupole_coupling_size_MHz": 8.82, "highest_NQR_line_MHz": 2.64}, "O6": {"Vzz_1e21_V_per_m2": 13.2, "asymmetry": 0.12, "isotope": "17O", "quadrupole_coupling_size_MHz": 8.16, "highest_NQR_line_MHz": 2.44}, "O7": {"Vzz_1e21_V_per_m2": 13.8, "asymmetry": 0.1, "isotope": "17O", "quadrupole_coupling_size_MHz": 8.54, "highest_NQR_line_MHz": 2.56}, "O8": {"Vzz_1e21_V_per_m2": 14.4, "asymmetry": 0.2, "isotope": "17O", "quadrupole_coupling_size_MHz": 8.92, "highest_NQR_line_MHz": 2.66}, "O9": {"Vzz_1e21_V_per_m2": -4.44, "asymmetry": 0.04, "isotope": "17O", "quadrupole_coupling_size_MHz": 2.75, "highest_NQR_line_MHz": 0.825}}}, "ground_state": {"method": "r²SCAN", "program": "dft", "energy_above_hull_meV_per_atom": 0, "magnetic_order": "none"}, "notes_on_the_results": {"notes": ["By Löwdin's projections, V's d orbitals hold 3.17 electrons, and dxy + dx²−y² − (dxz + dyz)/2 − dz² is −0.36, with z along the axis of Vzz. These counts move charge from anions to cations, so they compare only between sites with like neighbours, and to about 0.03 electron. A positive imbalance makes Vzz more positive, but uneven p orbitals, which aren't counted, often outweigh it.", "Where the asymmetry is near 1, Vzz's sign and axis say little."]}, "run_times": {"this_property": ["r²SCAN single point with electric field gradients (52 atoms, 60 k-points): 32 s on 16 vCPUs (AMD EPYC).", "r²SCAN single point (52 atoms, 60 k-points): 52 s on 16 vCPUs (AMD EPYC).", "Together these used 22 vCPU-minutes."]}}